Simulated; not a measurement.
{"formula": "LaRhIn", "space_group": "P-62m", "property": "phonon-limited electrical resistivity", "method": {"name": "Harmonic phonons and their coupling to the electrons by linear response in r²SCAN, without spin–orbit coupling, and then the Boltzmann equation, whose result our own script scales to the converged plasma energy", "program": "dft", "known_error": "In our tests it gave 0.35 to 1.6 times the measured resistivities of 37 compounds, and typically 0.85 times."}, "notes": ["The mesh of phonons stands for a supercell 12 Å wide. The electrons' smearing of 0.4 eV, with which the phonons were calculated, can hide a weak charge-density wave. For the sums over the Fermi surface, the phonons and their coupling were interpolated onto a much denser mesh.", "The resistivity that is given without an axis is the inverse of the conductivity's mean over directions, the mean free path is a mean too, and the plasma energy a root mean square.", "In our tests on 20 superconductors, λ in r²SCAN was typically 1.5 times the value inferred from experiment.", "The remaining notes are on the crystal's structure and ground state.", "A real form can lie above another if it is made at high pressure or temperature. DFT can also misrank two forms, as r²SCAN puts rutile above anatase, and hcp Co above bcc."], "caution": "Some of these results are doubtful; see the notes after them.", "structure": {"cell": {"a": 7.655, "c": 4.123}, "sites": [["La", "3f", 0.4144, 0, 0], ["Rh", "1a", 0, 0, 0], ["Rh", "2d", "1/3", "2/3", 0.5], ["In", "3g", 0.7556, 0, 0.5]], "relaxed_in": "r²SCAN", "starting_structure": "a calculated one from the Materials Project"}, "values": {"resistivity_300K_microohm_cm": 95, "resistivity_by_axis_300K_microohm_cm": {"a": 120, "c": 70}, "resistivity_rise_300K_percent_per_K": 0.34, "resistivity_77K_microohm_cm": 21, "resistivity_of_8nm_wire_along_best_of_three_axes_300K_microohm_cm": 78, "current_weighted_mean_free_path_300K_nm": 2.2, "drude_lifetime_300K_fs": 4.9, "electronic_thermal_conductivity_by_wiedemann_franz_300K_W_per_m_K": 7.7, "plasma_energy_eV": 3.2, "plasma_energy_by_axis_eV": {"a": 2.9, "c": 3.9}, "root_mean_square_fermi_speed_1e6_m_per_s": 0.35, "states_of_both_spins_at_fermi_level_per_eV_per_atom": 0.78, "electron_phonon_coupling_lambda": 0.78, "transport_electron_phonon_coupling": 0.84, "phonon_energy_below_which_half_of_the_transport_coupling_lies_meV": 8.7, "phonon_energy_below_which_half_of_the_resistivity_at_77K_lies_meV": 8.2}, "ground_state": {"method": "r²SCAN", "program": "dft", "energy_above_hull_meV_per_atom": 14, "magnetic_order": "none"}, "notes_on_the_results": {"notes": ["In μΩ cm, the resistivity is 1207 times the transport coupling, λ_tr, over the square of the plasma energy in eV, times 0.99 for how fully 300 K excites the phonons, and times 1.00 for the rest: the current favours the states that scatter least, and the bands change within kT of the Fermi level. The rise with temperature and the value at 77 K are by Ziman's formula, which at 77 K lay 10 to 80% above the full Boltzmann equation in our tests.", "The mean free path is so short that a real crystal's resistivity would begin to saturate, below the value given. The wire is a square one along c, the best of three directions at right angles, whose walls scatter every electron diffusely. Wires in other directions may differ: in our two tests on cubic metals, they gave up to 7% more in NiAl, and about twice as much in ReO₃.", "The mean free path isn't scaled to the converged plasma energy, and its convergence with the mesh for the Fermi surface wasn't checked. With an eighth of the points on the mesh for the Fermi surface, the resistivity comes out within 1%, and the wire's differs by under 1%. The full mesh's density of states is within 3% of the converged one. The phonons' own mesh wasn't refined. At q = (0, 0, 0.5) and q = (0.5, 0, 0.5) in the reciprocal axes of the cell that is given, where a distortion would double the primitive cell, the phonons are merely interpolated, so an instability there could be missed.", "The remaining notes are on the crystal's structure and ground state.", "The crystal lies 14 meV per atom above another structure of this formula, one built by analogy with a form of LuRhIn, in space group Pnma."]}, "run_times": {"this_property": ["r²SCAN single point, 2 runs (9 atoms): 8 s (54 k-points) and 24 s (588 k-points) on 4 vCPUs (AMD EPYC).", "r²SCAN relaxation (9 atoms, 225 k-points, 5 steps): 27 s on 4 vCPUs (AMD EPYC).", "r²SCAN DFPT electron–phonon coupling with its ground state, Boltzmann resistivity and Eliashberg equations (9 atoms, 324 k-points, 12-point q-mesh, 6,144-point fine k- and q-mesh): 16 min on 60 vCPUs (Intel Xeon).", "Together these used 16 vCPU-hours."]}}